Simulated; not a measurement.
{"material": "amorphous Al₀.₇Y₀.₃O₁.₅ on SiGe", "family": "amorphous insulators on silicon, germanium and other cubic channels", "design": {"channel": "SiGe", "host": "Al", "guest": "Y", "share": 0.3, "nitrogen": 0}, "what": "one cell of amorphous Al₀.₇Y₀.₃O₁.₅", "formula": "Al32Y14O69", "method": "Quenched from the melt with the learned potential PET-MAD, which also gave the vibrations, and relaxed with its cell in r²SCAN (our DFT code). The gap with vibrations is from one snapshot, so its difference from the gap at rest is noisy. A gap is at Γ. It passes over one filled level for every 20 anions, and up to as many empty ones that are spread over fewer than ten atoms. Our DFT code is version 0.2.0, and VASP is version 6.6.1, in our patched build r10. PET-MAD gives forces in two ways, as the gradient of its energy and by a quicker direct prediction, which needn't agree with it. This cell was quenched with the gradient, and the glasses in the method's own check against measurements with the direct forces. The optical permittivity is from r²SCAN in VASP.", "check_against_measurements": {"summary": "This method failed its check, against internal photoemission from one group on 12 channels and photoemission from seven groups on silicon. Between channels, a change in the insulator's conduction edge over the channel's valence edge was 0.68 eV off (root mean square), where 0.5 was allowed and predicting no change gives 0.70. A change of insulator was 0.69 eV off for electrons, against 0.64, and 0.87 for holes, against 0.92. Without silica, both were about twice as far off as predicting no change. Against internal photoemission, the conduction edges of insulators other than silica lay 0.5 eV too low on silicon, on average, and 0.5 eV too high on germanium. Barriers for holes were 0.7 eV too high on average, and Al₂O₃'s and HfO₂'s on silicon 0.9 to 2.3 eV too high. Nine of the alloy channels weren't compared, SiGe among them. The channel's gap, which the barrier for electrons subtracts, is unchecked, as are the density, the permittivity and the bonds.", "properties": {}}, "caveats": ["By our own rule, a cell is partly crystallised if its cations' strongest Bragg peak is over half a perfect crystal's. Glassy ones have 0.15 to 0.4 of it, and some lie between.", "The hybrid's gaps of these glasses can miss those of real films by about 2 eV either way. Silica's is 9.9 eV against a measured 8.9 (Afanas'ev and Stesmans, 2000)."], "quench_ps": 13.8, "partly_crystallised": false, "density_g_cm3": 3.549, "optical_permittivity_zz": 2.945, "gap_ev": {"r2scan": 4.309, "hse06": 5.331, "dielectric_dependent_pbe0": 6.909, "dielectric_dependent_pbe0_with_vibrations": 6.603}, "cations": {"Al": {"anions_around": 4.188, "median_bond_angstrom": 1.779}, "Y": {"anions_around": 6.571, "median_bond_angstrom": 2.322}}, "largest_force_left_ev_angstrom": 0.036, "structure_from_learned_potential": {"lattice_angstrom": [[11.437, 0.0, 0.0], [0.0, 11.437, 0.0], [0.0, 0.0, 11.437]], "sites_fractional": [["Al", 0.7478, 0.3161, 0.8481], ["O", 0.3628, 0.8633, 0.5238], ["O", 0.5785, 0.9701, 0.2342], ["O", 0.2739, 0.6643, 0.9122], ["O", 0.4501, 0.0348, 0.6587], ["O", 0.886, 0.9705, 0.7648], ["Al", 0.4612, 0.3476, 0.8642], ["Al", 0.5666, 0.8243, 0.3039], ["O", 0.0821, 0.3545, 0.6114], ["Y", 0.1316, 0.5411, 0.5634], ["O", 0.1204, 0.4584, 0.9736], ["O", 0.0753, 0.4855, 0.3563], ["Y", 0.2979, 0.8655, 0.9336], ["Y", 0.1823, 0.8267, 0.6203], ["Y", 0.0871, 0.6826, 0.2948], ["O", 0.7313, 0.5831, 0.7241], ["O", 0.5828, 0.1497, 0.0735], ["Y", 0.247, 0.1691, 0.1513], ["O", 0.7698, 0.3238, 0.9984], ["O", 0.0552, 0.7187, 0.5263], ["Al", 0.4556, 0.8806, 0.6456], ["Al", 0.8879, 0.5407, 0.7697], ["O", 0.3598, 0.0891, 0.2869], ["O", 0.3795, 0.8138, 0.7602], ["Al", 0.5949, 0.5108, 0.7143], ["Al", 0.8146, 0.5681, 0.0626], ["O", 0.6965, 0.8272, 0.821], ["O", 0.935, 0.9488, 0.1661], ["O", 0.3835, 0.0162, 0.0618], ["O", 0.4625, 0.369, 0.0135], ["O", 0.6031, 0.868, 0.6101], ["O", 0.897, 0.6751, 0.3628], ["O", 0.2632, 0.2121, 0.6706], ["O", 0.0378, 0.164, 0.841], ["Al", 0.7206, 0.8856, 0.5109], ["Al", 0.5473, 0.6542, 0.0963], ["O", 0.1158, 0.8312, 0.8025], ["O", 0.7521, 0.0341, 0.5408], ["O", 0.8327, 0.7113, 0.1417], ["Al", 0.2077, 0.2887, 0.5502], ["Al", 0.5685, 0.5597, 0.4258], ["O", 0.5056, 0.7693, 0.0025], ["Y", 0.6723, 0.0143, 0.7374], ["O", 0.7673, 0.1679, 0.8041], ["O", 0.1612, 0.9741, 0.4942], ["O", 0.5083, 0.7012, 0.4168], ["Al", 0.0965, 0.0753, 0.4047], ["Al", 0.914, 0.1213, 0.7667], ["O", 0.257, 0.3506, 0.1874], ["O", 0.154, 0.8126, 0.1798], ["Al", 0.3674, 0.7627, 0.4072], ["Al", 0.8567, 0.8487, 0.077], ["Al", 0.8156, 0.2746, 0.1349], ["Y", 0.3503, 0.0792, 0.4765], ["O", 0.05, 0.528, 0.7589], ["Al", 0.6141, 0.8584, 0.9453], ["O", 0.4094, 0.8484, 0.2848], ["O", 0.4509, 0.2298, 0.5095], ["Al", 0.4858, 0.0985, 0.9711], ["Al", 0.7609, 0.7331, 0.722], ["Al", 0.8501, 0.1483, 0.5015], ["O", 0.1878, 0.1951, 0.433], ["Al", 0.448, 0.3765, 0.4975], ["O", 0.2167, 0.2242, 0.9705], ["O", 0.4511, 0.1918, 0.8505], ["O", 0.9111, 0.7141, 0.7599], ["O", 0.8979, 0.4916, 0.1669], ["O", 0.7089, 0.835, 0.3692], ["O", 0.8028, 0.7715, 0.5752], ["O", 0.3257, 0.4137, 0.8293], ["O", 0.4882, 0.5918, 0.7787], ["O", 0.7905, 0.1231, 0.1823], ["O", 0.8564, 0.3833, 0.751], ["O", 0.9418, 0.0954, 0.3884], ["O", 0.2545, 0.6644, 0.397], ["O", 0.7346, 0.346, 0.2431], ["Al", 0.3532, 0.6555, 0.7739], ["O", 0.9559, 0.8177, 0.968], ["Y", 0.3095, 0.4947, 0.0188], ["Y", 0.5744, 0.401, 0.1584], ["Y", 0.0697, 0.4153, 0.1535], ["O", 0.2926, 0.4141, 0.5041], ["O", 0.5512, 0.481, 0.5641], ["Y", 0.2959, 0.4948, 0.3056], ["Y", 0.0705, 0.6409, 0.9109], ["O", 0.6215, 0.7245, 0.2079], ["O", 0.66, 0.5506, 0.0641], ["O", 0.1833, 0.5741, 0.1653], ["O", 0.8839, 0.5628, 0.9276], ["O", 0.6054, 0.3765, 0.7986], ["O", 0.484, 0.4441, 0.3577], ["O", 0.439, 0.5605, 0.1538], ["O", 0.9312, 0.1807, 0.628], ["Al", 0.1574, 0.0989, 0.9079], ["Al", 0.9631, 0.8506, 0.8194], ["O", 0.9685, 0.2435, 0.1703], ["O", 0.2562, 0.6477, 0.6561], ["Y", 0.8588, 0.4531, 0.3576], ["O", 0.9134, 0.5221, 0.5615], ["Al", 0.9225, 0.3473, 0.6096], ["O", 0.5483, 0.9852, 0.8881], ["Al", 0.3593, 0.1227, 0.7463], ["Al", 0.9372, 0.098, 0.2289], ["Al", 0.088, 0.9378, 0.1443], ["Al", 0.9095, 0.6743, 0.5176], ["O", 0.1482, 0.9956, 0.0187], ["O", 0.2693, 0.0281, 0.8267], ["O", 0.8388, 0.304, 0.4821], ["O", 0.7046, 0.5705, 0.3624], ["Al", 0.7607, 0.7014, 0.2875], ["Y", 0.145, 0.3483, 0.8195], ["O", 0.1042, 0.0614, 0.2452], ["Al", 0.672, 0.0433, 0.136], ["Al", 0.4274, 0.9822, 0.2077], ["O", 0.7203, 0.9199, 0.0464]]}, "structure_after_r2scan": {"lattice_angstrom": [[11.479, -0.157, 0.126], [-0.157, 11.623, 0.163], [0.126, 0.163, 11.271]], "sites_fractional": [["Al", 0.7425, 0.3104, 0.8548], ["O", 0.3636, 0.8673, 0.5182], ["O", 0.5743, 0.9588, 0.2268], ["O", 0.2693, 0.6675, 0.9083], ["O", 0.4257, 0.0443, 0.6455], ["O", 0.897, 0.9742, 0.773], ["Al", 0.4579, 0.3294, 0.8865], ["Al", 0.565, 0.8184, 0.3024], ["O", 0.0802, 0.3573, 0.6101], ["Y", 0.1308, 0.5465, 0.5619], ["O", 0.1242, 0.4591, 0.9778], ["O", 0.0679, 0.4889, 0.3612], ["Y", 0.2688, 0.869, 0.9261], ["Y", 0.1825, 0.831, 0.6127], ["Y", 0.0873, 0.6837, 0.2915], ["O", 0.7271, 0.5762, 0.7294], ["O", 0.5829, 0.1281, 0.0591], ["Y", 0.3091, 0.2051, 0.1328], ["O", 0.7557, 0.3206, 0.0073], ["O", 0.0566, 0.723, 0.5221], ["Al", 0.451, 0.8969, 0.643], ["Al", 0.8882, 0.534, 0.7586], ["O", 0.3659, 0.08, 0.2706], ["O", 0.3735, 0.8243, 0.7583], ["Al", 0.5861, 0.5088, 0.7259], ["Al", 0.8199, 0.5718, 0.0637], ["O", 0.7096, 0.8209, 0.8183], ["O", 0.9362, 0.9523, 0.1641], ["O", 0.384, 0.9942, 0.0455], ["O", 0.449, 0.3332, 0.0433], ["O", 0.5978, 0.8859, 0.6065], ["O", 0.8973, 0.6803, 0.3655], ["O", 0.2611, 0.2356, 0.683], ["O", 0.0356, 0.1776, 0.8501], ["Al", 0.7183, 0.8868, 0.5067], ["Al", 0.5557, 0.6501, 0.0972], ["O", 0.1144, 0.8267, 0.7973], ["O", 0.7625, 0.0309, 0.5369], ["O", 0.8301, 0.7123, 0.1439], ["Al", 0.2064, 0.2933, 0.5505], ["Al", 0.5685, 0.563, 0.4358], ["O", 0.5191, 0.7588, 0.0002], ["Y", 0.6998, 0.0035, 0.7346], ["O", 0.7693, 0.1649, 0.8126], ["O", 0.1624, 0.978, 0.4837], ["O", 0.5058, 0.6995, 0.4264], ["Al", 0.1006, 0.0823, 0.3949], ["Al", 0.9175, 0.1251, 0.7772], ["O", 0.254, 0.3606, 0.1979], ["O", 0.1555, 0.8239, 0.1837], ["Al", 0.3668, 0.7591, 0.4132], ["Al", 0.8611, 0.8492, 0.0772], ["Al", 0.8068, 0.2707, 0.1427], ["Y", 0.3485, 0.0809, 0.4625], ["O", 0.0518, 0.5231, 0.7583], ["Al", 0.6218, 0.8525, 0.9403], ["O", 0.408, 0.8345, 0.2801], ["O", 0.4406, 0.2359, 0.495], ["Al", 0.4923, 0.0738, 0.9555], ["Al", 0.7633, 0.7223, 0.7239], ["Al", 0.8573, 0.1497, 0.5002], ["O", 0.1897, 0.1982, 0.4368], ["Al", 0.4434, 0.3802, 0.4995], ["O", 0.2161, 0.2224, 0.9738], ["O", 0.4456, 0.1807, 0.8524], ["O", 0.9146, 0.712, 0.7497], ["O", 0.9039, 0.4999, 0.1697], ["O", 0.7079, 0.8347, 0.3655], ["O", 0.7954, 0.7725, 0.5746], ["O", 0.3365, 0.4097, 0.848], ["O", 0.4851, 0.6014, 0.7778], ["O", 0.7861, 0.1184, 0.1857], ["O", 0.8526, 0.3777, 0.7529], ["O", 0.947, 0.101, 0.3854], ["O", 0.2515, 0.6631, 0.3987], ["O", 0.7329, 0.3461, 0.2521], ["Al", 0.3545, 0.6691, 0.7697], ["O", 0.9524, 0.8045, 0.9656], ["Y", 0.3088, 0.5084, 0.0167], ["Y", 0.5794, 0.4043, 0.1667], ["Y", 0.0705, 0.4127, 0.1623], ["O", 0.291, 0.4201, 0.5035], ["O", 0.545, 0.4777, 0.5738], ["Y", 0.3018, 0.5049, 0.3045], ["Y", 0.0668, 0.6341, 0.9056], ["O", 0.6197, 0.7128, 0.2166], ["O", 0.6658, 0.5489, 0.0665], ["O", 0.1867, 0.5793, 0.1643], ["O", 0.8828, 0.5583, 0.9228], ["O", 0.5984, 0.3749, 0.816], ["O", 0.487, 0.4532, 0.3604], ["O", 0.443, 0.5541, 0.1481], ["O", 0.9327, 0.1778, 0.6318], ["Al", 0.1506, 0.103, 0.912], ["Al", 0.963, 0.8457, 0.8172], ["O", 0.9575, 0.2501, 0.1706], ["O", 0.2579, 0.6542, 0.6526], ["Y", 0.8591, 0.4585, 0.3636], ["O", 0.9103, 0.5326, 0.5757], ["Al", 0.9247, 0.3378, 0.6157], ["O", 0.5594, 0.9731, 0.869], ["Al", 0.3488, 0.1299, 0.7417], ["Al", 0.9384, 0.1016, 0.2238], ["Al", 0.092, 0.9488, 0.1491], ["Al", 0.9094, 0.6815, 0.522], ["O", 0.1298, 0.9844, 0.0042], ["O", 0.2529, 0.0349, 0.8191], ["O", 0.8451, 0.304, 0.4855], ["O", 0.7069, 0.5717, 0.3745], ["Al", 0.7606, 0.7019, 0.2926], ["Y", 0.1509, 0.351, 0.8233], ["O", 0.1065, 0.0748, 0.2349], ["Al", 0.6739, 0.0345, 0.1309], ["Al", 0.4224, 0.9659, 0.1964], ["O", 0.7265, 0.9172, 0.0412]]}, "run_times": ["r²SCAN and HSE06 on the channel's crystal in our DFT code (8 atoms): 40 s on 16 vCPUs (AMD EPYC).", "melt and quench of the insulator on the channel with PET-MAD, 10 runs (239 atoms): 1,036 to 1,343 s each on 16 vCPUs (AMD EPYC).", "r²SCAN relaxation of the stack in our DFT code, 10 runs (239 atoms): 140 to 410 s each on 16 vCPUs (AMD EPYC, Intel Xeon).", "melt, quench and vibrations of the glass with PET-MAD, on its energy's gradient, 6 runs (115 atoms): 2,266 to 3,329 s each on 4 vCPUs (AMD EPYC, Intel Xeon).", "r²SCAN relaxation of the glass in our DFT code, 6 runs (115 atoms): 130 to 375 s each on 16 vCPUs (Intel Xeon).", "levels of the glass in our DFT code, once with HSE06 and twice with dielectric-dependent PBE0, 6 runs (115 atoms): 246 to 623 s each on 16 vCPUs (Intel Xeon)."]}